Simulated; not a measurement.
{"formula": "AgCd2AlS4", "space_group": "I-42m", "property": "point defect", "of": {"defect": "N on S's site"}, "method": {"name": "HSE06 supercell at one k-point, with the atoms held where r²SCAN left them after a search in PBEsol, and corrected for its size", "program": "VASP 6.6.1, with our DFT code for the band gap and the permittivities, and pydefect 0.10.1 for the correction"}, "notes": ["Charges from +3 to −1 were calculated, in a supercell of 48 atoms whose images lie 10.7 Å apart. There, at one mean-value k-point, away from Γ, VASP relaxed 16 defect structures with PBEsol, and then, with r²SCAN, the best at each charge that the defect held. A relaxation stops, often at its first step in the second functional, once it is predicted to gain under 4 meV more in the first or 8 meV in the second, and that gain is counted. One that runs out of steps may have up to 50 meV left. The size correction (after Kumagai and Oba) uses a static permittivity of 8.3 to 8.6 by axis.", "VASP then ran HSE06 on six of the defect's structures and on the perfect cell, with the atoms held. Those are the states that were stable in r²SCAN or might become so, and the hybrid hasn't tested any other charge. The valence-band top is the perfect cell's highest level, moved by r²SCAN's step from its k-point to the true top, and the gap of 2.5 eV is HSE06's by our DFT code.", "Only the nearest neighbours are listed, so longer bonds may be left out.", "The remaining notes are on the crystal's structure and ground state.", "r²SCAN puts Cu's and Ag's filled d levels too high, so such a compound's gap is typically 0.6 to 1.1 eV too narrow, and can close."], "caution": "Some of these results are doubtful; see the notes after them.", "values": {"host_band_gap_eV": 2.47, "stable_charges": null, "transition_levels": [{"charges": "+2/0", "above_valence_band_eV": null, "below_conduction_band_eV": null}, {"charges": "0/-1", "above_valence_band_eV": 0.73, "below_conduction_band_eV": 1.74}]}, "structure": {"cell": {"a": 5.818, "c": 10.997}, "sites": [["Ag", "2a", 0, 0, 0], ["Cd", "4d", 0, 0.5, 0.25], ["Al", "2b", 0, 0, 0.5], ["S", "8i", 0.2271, 0.2271, 0.3843]], "relaxed_in": "r²SCAN", "starting_structure": "a calculated one, made by putting other elements into a structure from the Materials Project or the Crystallography Open Database and relaxing it with the learned potential PET-OMat"}, "ground_state": {"method": "r²SCAN", "program": "our DFT code", "energy_above_hull_meV_per_atom": 0, "magnetic_order": "none"}, "notes_on_the_results": {"notes": ["The study in r²SCAN has these doubts. The closed shell at a charge of +1 came out unstable beside a stable open one, from whose structure it wasn't started. So a lower form or spin of it may have been missed, and its energy and levels aren't settled. The hybrid ran only on its structures, so a level beside a charge of +1 isn't settled here either.", "As the Fermi level rises through the gap, the defect's charge seems to go from +2 to 0, then −1. (+2/0) isn't settled, and came out 0.14 eV above the valence-band top and 2.33 eV below the conduction-band bottom. It takes more than one electron at once (negative U), and there the charge +1 lies 0.11 eV higher. (0/−1) lies 0.73 eV above the valence-band top and 1.74 eV below the conduction-band bottom.", "Counting from the valence-band top, the study from r²SCAN's energies, in the same gap, has (+2/0) at 0.02 eV; (0/−1) at 0.90 eV. Not all of that study's levels are settled.", "At a charge of −1, it has 1 Al at 1.80 Å, 2 Cd at 2.17 Å and 1 Ag at 2.26 Å, where S had 1 Al at 2.26 Å, 2 Cd at 2.54 Å and 1 Ag at 2.58 Å. At a charge of 0, with one unpaired electron and 73% of the atoms' spin on one N and one Ag, it has 1 Al at 1.85 Å, 1 Ag at 2.20 Å and 2 Cd at 2.25 Å, where S had 1 Al at 2.26 Å, 2 Cd at 2.54 Å and 1 Ag at 2.58 Å. At a charge of +2, with one unpaired electron and 63% of the atoms' spin on one N and one S, it has 1 S at 1.73 Å, 1 Al at 1.87 Å, 1 Cd at 2.31 Å and 1 Ag at 2.41 Å, where S had 1 Al at 2.26 Å, 2 Cd at 2.54 Å and 1 Ag at 2.58 Å (of which 1 Cd is now 4.40 Å away), and lies 1.1 Å off the site, and one S atom has moved 0.9 Å towards the defect's site.", "That near the valence-band top, and at so high a charge, (+2/0) may not lie in the gap at all, given the error of the correction for the cell's size.", "HSE06 often makes so wide a gap too narrow, by a few tenths of an eV or, in the widest, by over 2 eV, so levels may lie further from one edge or both than is given, and one just inside the true gap may be missed."], "on_the_method": {"known_error": "Only two deep acceptors' levels were checked, which were 0.06 and 0.13 eV deeper than measured."}}, "run_times": {"this_property": ["Our DFT code, r²SCAN single point (8 atoms, 75 k-points): 7 s on 4 vCPUs (AMD EPYC).", "Our DFT code, HSE06 single point with band energies (8 atoms, 75 k-points, bands at 2 k-points): 58 s on 16 vCPUs (AMD EPYC).", "Our DFT code, r²SCAN single point with band energies (8 atoms, 5×5×5 k-mesh, bands at 4 k-points): 8 s on 4 vCPUs (AMD EPYC).", "Our DFT code, r²SCAN DFPT Γ-point phonons, permittivity and Born charges with their ground state (8 atoms, 75 k-points, further k-points of its own for the field's response): 75 s on 4 vCPUs (Intel Xeon 6975P-C).", "pydefect, finite-size charge corrections, 26 runs: 2 to 3 s each on 4 vCPUs, summing to 54 s.", "Its runs, timed or not, include those on the perfect crystal, and the semilocal search for the defect's structures."]}}